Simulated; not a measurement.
{"formula": "Cs2UO2(P2O7)", "space_group": "Pmmn", "property": "point defect", "of": {"defect": "F on O's site", "site": ["O", "8g", 0.0453, 0.0118, 0.7274]}, "method": {"name": "r²SCAN supercell at one k-point, searched from several starting structures in PBEsol, corrected for its size, and set against HSE06's band edges", "program": "VASP 6.6.1, with our DFT code for the band edges and the permittivity, and pydefect 0.10.1 for the correction"}, "notes": ["Charges from +1 to −1 were calculated, in a supercell of 112 atoms whose images lie 12.4 Å apart. There, at one mean-value k-point, away from Γ, VASP relaxed eleven defect structures with PBEsol, and then, with r²SCAN, the best at each charge that the defect held. A relaxation stops, often at its first step in the second functional, once it is predicted to gain under 4 meV more in the first or 8 meV in the second, and that gain is counted. One that runs out of steps may have up to 50 meV left. The size correction (after Kumagai and Oba) uses a static permittivity of 5.4 to 9.0 by axis. Of three sites it is on the one that is lowest at a charge of +1, by 0.66 and 1.47 eV in PBEsol. Its other charges were started only there, and on another site its levels may differ. Of the seven sites that O has, only three were calculated.", "The band edges are HSE06's, by our DFT code, 4.4 eV apart. Aligned by the mean electrostatic potential, HSE06's valence-band top lies 0.84 eV below r²SCAN's, and its conduction-band bottom 0.99 eV above r²SCAN's, whose gap is 2.52 eV with the supercell's settings. These values leave out spin–orbit coupling, which narrows the ground state's gap by 0.21 eV. Unless it is said below, a deep level stays put while those edges move, so its depth changes by that edge's shift.", "Only the nearest neighbours are listed, so longer bonds may be left out.", "The remaining notes are on the crystal's structure and ground state.", "Where empty 5f levels set the gap, that in r²SCAN can be far narrower than a hybrid functional's, and we haven't tested it against measurement.", "With spin–orbit coupling a gap in r²SCAN is usually too narrow, so it needn't be nearer the real one than the gap without."], "caution": "Some of these results are doubtful; see the notes after them.", "structure": {"origin_choice": 2, "cell": {"a": 12.691, "b": 12.835, "c": 6.192}, "sites": [["Cs", "4e", 0.25, 0.0737, 0.4832], ["Cs", "4f", 0.5719, 0.25, 0.4926], ["U", "4c", 0, 0, 0], ["P", "4e", 0.25, 0.6328, 0.9938], ["P", "4f", 0.1313, 0.25, 0.9879], ["O", "2a", 0.25, 0.25, 0.0862], ["O", "2b", 0.25, 0.75, 0.0909], ["O", "4e", 0.25, 0.6331, 0.754], ["O", "4f", 0.1325, 0.25, 0.7483], ["O", "8g", 0.0453, 0.0118, 0.7274], ["O", "8g", 0.0811, 0.1535, 0.0942], ["O", "8g", 0.1515, 0.5849, 0.1004]], "relaxed_in": "r²SCAN", "starting_structure": "a calculated one from the Materials Project"}, "values": {"stable_charges": null, "transition_levels": null, "formation_energy_with_fermi_level_at_valence_band_top_eV": null, "formation_energy_with_fermi_level_in_mid_gap_eV": null}, "ground_state": {"method": "r²SCAN", "program": "our DFT code", "energy_above_hull_meV_per_atom": 0, "magnetic_order": "none"}, "notes_on_the_results": {"notes": ["The defect's levels aren't settled, since at a charge of −1 a run didn't finish or didn't settle.", "The study goes on without counting those runs of the defect, so none of the numbers below is settled. That leaves no calculated state at a charge of −1, though one there may be stable. It may lie far lower, so any formation energy below may be far too high, and any charge beyond those that were calculated is a guess. As the Fermi level rises through the gap, the defect's charge goes from +1 to 0. (+1/0) lies 2.03 eV above the valence-band top and 2.33 eV below the conduction-band bottom. A missing state could only deepen the donor level.", "At a charge of +1, it has 1 U at 2.02 Å, where O had 1 U at 1.79 Å. At a charge of 0, with one unpaired electron and 90% of the atoms' spin on one U, it has 1 U at 2.07 Å, where O had 1 U at 1.79 Å.", "Formation energy, not settled: −0.14 eV with the Fermi level in mid-gap (−2.17 eV at the valence-band top and −0.14 eV at the conduction-band bottom), under the conditions of growth that favour the defect most, with chemical potentials, counted from the elements at 0 K, of −3.24 eV for F and −2.19 eV for O, in equilibrium with solid CsPO₃ from the Materials Project, solid Cs₂UF₆ (structure by analogy) and solid CsU₂(PO₄)₃ (structure by analogy). Where the energy is below zero, the defect would form until it had moved the Fermi level.", "At a charge of +1 the defect can capture an electron from the conduction-band bottom, which frees 2.33 eV. Its luminescence isn't settled, since its levels aren't, so these numbers are only for information. The atoms then move, by 3.7 amu^½ Å in mass-weighted distance, and give 0.81 eV to phonons, so the emission peaks at 1.52 eV. Of that relaxation, 0.29 eV is the correction for the cell's size, mostly for the ions' polarisation beyond it. The motion and its forces are only those within the cell. By the forces that set off that motion, the phonons' mean energy is 74 meV, and so the Huang–Rhys factor is 11. That makes the band 0.58 eV wide at half its height in the cold, and 0.61 eV at 300 K. The two states' parabolas cross 0.71 eV up, which is the classical barrier to capture without light. Any error in HSE06's gap passes into these energies.", "Much of the conduction-band bottom lies on U, whose 5f levels r²SCAN misplaces, so the defect's levels are less sure than usual.", "The remaining notes are on the crystal's structure and ground state.", "The ground state's band edges weren't searched for again with spin–orbit coupling, so its gap with that may be too wide."], "on_the_method": {"known_error": "Twenty donors' levels were 0.15 eV from measured ones on average, but the seven deeper than 0.1 eV were 0.4 off and the worst 1.4; formation energies were 0.5 eV off for Schottky and Frenkel pairs, nearly all in halides, and a like calculation of neutral oxygen vacancies was 0.8 eV off."}}, "run_times": {"this_property": ["Our DFT code, r²SCAN single point (56 atoms, 12 k-points): 32 s on 4 vCPUs (AMD EPYC).", "Our DFT code, HSE06 single point with band energies (56 atoms, 6 k-points, bands at 1 k-point): 3.2 min on 32 vCPUs (AMD EPYC).", "Our DFT code, r²SCAN single point with band energies (56 atoms, 45 k-points, bands at 4 k-points): 20 s on 16 vCPUs (AMD EPYC).", "Our DFT code, r²SCAN DFPT Γ-point phonons, permittivity and Born charges with their ground state (56 atoms, 24 k-points, 96-point k-mesh for the field's response in a reduced basis): 73 min on 32 vCPUs (AMD EPYC).", "pydefect, finite-size charge corrections, 11 runs: 2 to 4 s each on 4 vCPUs (AMD EPYC), summing to 34 s.", "Its runs, timed or not, include those on the perfect crystal, and any on an element, but not those behind its hull of competing phases."]}}